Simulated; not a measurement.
{"formula": "Sc3Ir2Zn", "space_group": "Cmmm", "property": "optical response and colour of a metal", "method": {"name": "r²SCAN", "program": "dft", "known_error": "In our tests on 21 metals, its reflectance near 633 nm missed the measured one by 4 percentage points in the median, but by 19 to 28 in copper, TiN and AuAl₂, and in an earlier test by 38 in VN."}, "notes": ["The spectrum is that of independent particles, without local fields or spin–orbit coupling. The free electrons' damping isn't calculated, but taken as 0.1 eV. The transitions between bands are smeared by 0.1 eV, and their lifetimes, which would smooth peaks and dips, are left out.", "A reflectance is a flat surface's at normal incidence, and the colour is that of its mirror reflection in daylight. They and ε are means over polarisations. The film is free-standing and has that mean ε, and the sunlight is AM1.5G. The sphere is far smaller than the wavelength, and a value for a range is a mean over photon energy. The dip is the lowest clear local minimum from 390 to 750 nm, and its place is only rough.", "The lowest plasmon is taken as the first energy at which ε₁ rises through zero with an ε₂ under 2, or under 5 if that zero is sharp. The strongest peak of energy loss can lie far higher. Over 8 eV ε₁ often grazes zero, so the plasmon can be many eV wide, and another zero could have counted. Its energy hasn't been tested against measurement."], "structure": {"cell": {"a": 4.626, "b": 13.883, "c": 3.188}, "sites": [["Sc", "2a", 0, 0, 0], ["Sc", "4i", 0, 0.3295, 0], ["Ir", "4j", 0, 0.1652, 0.5], ["Zn", "2c", 0.5, 0, 0.5]], "relaxed_in": "r²SCAN", "starting_structure": "a guess, made by putting other elements into another crystal's structure, and relaxing or resizing it with learned potentials"}, "values": {"unscreened_plasma_energy_of_free_electrons_eV": 4.5, "least_unscreened_plasma_energy_over_polarisations_eV": 4.14, "polarisation_of_plasmon_and_onset": "along a", "lowest_plasmon_eV": 13.32, "interband_onset_eV": null, "reflectance_percent": {"450 nm": 43, "550 nm": 53, "633 nm": 56, "650 nm": 56}, "permittivity_at_633_nm": {"ε1": -3.6, "ε2": 17}, "dip_in_reflectance": {"wavelength_nm": 390, "reflectance_percent": 34}, "interband_ε2": {"0.5 eV": 29, "0.75 eV": 28, "1 eV": 47, "1.25 eV": 34, "1.5 eV": 25, "2 eV": 17, "3 eV": 8.7, "5 eV": 14}, "plasmonic_quality_−ε1/ε2_at_633_nm": 0.21, "colour_CIELAB": {"L*": 77, "a*": 0, "b*": 10, "C*": 10}, "sunlight_absorbed_by_an_opaque_piece_percent": 42, "daylight_through_a_10_nm_film_percent": 30, "width_of_hyperbolic_range_eV": 0.0, "absorption_of_a_small_sphere_in_water_um2_per_um3": {"400 to 700 nm": 20, "700 to 1350 nm": 5.0}, "mean_interband_ε2_from_800_to_2500_nm": 33}, "ground_state": {"method": "r²SCAN", "program": "dft", "energy_above_hull_meV_per_atom": 11, "magnetic_order": "none"}, "notes_on_the_results": {"notes": ["The free electrons' plasma energy is 4.50 eV (4.9 along a, 4.4 along b and 4.1 along c). The plasmon is given for light polarised along a, where the crystal conducts best. That polarisation's ε₁ first rises through zero at 2.70 eV, but with an ε₂ of 9.0 that is too damped to count as a plasmon. The lowest zero that is sharp, or has little loss, is the plasmon at 13.32 eV.", "Up to 8 eV, the mean ε₂ of the transitions between bands has local peaks of 48 at 1.0 eV and 17 at 4.5 eV. For light polarised along a, the ε₂ of the transitions between bands is already over 1 at 0.3 eV, the lowest energy that is looked at, so no onset is given. A clear window, in which it stays under 1 just above the plasmon, is looked for only where the plasmon lies under 5 eV.", "At 633 nm, depending on the polarisation, it reflects 57% along a, 58% along b and 52% along c, a contrast of 6 points.", "Between 0.5 and 5 eV, a small sphere of it in water absorbs with its most prominent peak at 2.85 eV, where its cross-section for each volume is 28 μm² per μm³ and ε is −2.1 + 7.6i for the polarisation that absorbs most. By 5 eV that cross-section has risen further, to 38. The sphere's plasmon needs ε₁ near −3.5 and a small ε₂.", "From 2.31 eV to 3.00 eV, ε₁ is negative for one polarisation and positive for another, and that is the widest of several such stretches. But to count as hyperbolic it has to be larger in size than ε₂ in both, and no such range is 0.05 eV wide. Within that stretch it comes nearest at 2.72 eV, where ε is 0.18 + 8.8i along a, −4.2 + 9.2i along b and 4.7 + 11i along c."]}, "run_times": {"this_property": ["r²SCAN single point with independent-particle optics (6 atoms, 560 k-points, 140-point k-mesh for the optics, 96 bands, k·p interpolation between the k-points): 51 s on 4 vCPUs (AMD EPYC)."]}}